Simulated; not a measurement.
{"fragment": "CH3C(CH2)CH2", "formula": "C4H7", "face": "RuAl(100)", "about": "Part of a network of reactions for the thermal atomic layer deposition of RuAl on itself. The slab was cut from the crystal at rev-vdW-DF2's lattice (a = 2.993 Å), and is 8.8 Å thick, with its lowest 57% of atoms held and Al outermost. In rev-vdW-DF2 it had the lowest surface energy of 8 endings of 5 low-index faces that aren't polar, each in its smallest cell, at chemical potentials midway between those of the film's equilibria with its two neighbouring solids. In rev-vdW-DF2's tests of this slab with Cl, CO and an adatom, a finer k-mesh than the energies' moved an energy of adsorption by up to 0.02 eV (0.9%), a wider cell (where the site was the same) by 0.02 eV (0.9%), and more held layers by 0.02 eV (1.2%), where the percentages are of those energies' mean size.", "method": "Plane-wave PAW DFT. rev-vdW-DF2 made the structures and vibrations, from starts that learned potentials proposed, and r²SCAN+rVV10, optB88-vdW and RPBE are single points on those structures. optB88-vdW is close kin to rev-vdW-DF2, so their agreement shows little, and RPBE has no dispersion, so it binds large fragments too weakly. A star marks what is adsorbed. Each fragment is alone in its cell on a clean face, where a film that grows is crowded and rough. Energies are electronic, with no zero-point energy unless they say so. The slab is Al48Ru36, with its lowest 48 atoms held, in a cell of 1.07 nm² by 25 Å, with a dipole correction. Its k-mesh is 2×2 shifted for structures and 3×3 for energies, which are extrapolated from a Gaussian smearing of 0.2 eV. Each energy had a search for lower electronic states. rev-vdW-DF2's also tested for a magnet, and the other methods have spin only where it found one. Free molecules and solids were relaxed in rev-vdW-DF2 too, in cells and meshes of their own, and each method has one cutoff for them and the slab. Atoms count as bonded within 1.22 times the sum of their covalent radii plus 0.1 Å, and hollows of different stacking aren't told apart. Wavenumbers are with the slab held still, so by the reduced mass the stretch of a bond to one of its atoms is too low, by up to about half where that atom is much the lighter.", "search": "The learned potential PET-MAD relaxed 112 starts, which were made by docking it at random sites. It then tried 64 changes to the lowest. Another learned potential relaxed 144 more starts. DFT relaxed 2 of the proposed structures.", "known_errors": ["Against 9 binding energies of H, O and small molecules on Ru, Rh and Ir, derived from measurements, the mean absolute error was 0.33 eV (29% of the mean size) in rev-vdW-DF2, 0.49 (43%) in r²SCAN+rVV10, 0.33 (29%) in optB88-vdW and 0.29 (25%) in RPBE. In rev-vdW-DF2, all of them were too strong. RPBE's error is mostly that of NH₃ and two alkanes, which it binds too weakly or not at all. In rev-vdW-DF2, 7 differences between them of over 0.2 eV (0.61 on average) were 25% off, and 100% had the right sign. So rev-vdW-DF2 missed our pass mark (0.2 eV and 25%, with differences under 50% off and 85% right in sign). Trends between faces are barely tested. No measured case had a halogen, a precursor or a large ligand, or was on Mo or a compound.", "A random 75 early fragments were searched again, about three times as hard and from another seed. In rev-vdW-DF2 that found a state over 0.1 eV lower (3% of a mean formation energy) in 6 of them, by at most 0.8 eV. The larger ones among them had had about 50 to 65 starts on PET-MAD, where later ones have 112."], "first_starts_that_became_something_else_on_PET-MAD": {"cyclo[C(CH3)CH2CH2]*": 1}, "formation_energy_eV": {"reaction": "4 CH4(g) → CH3C(CH2)CH2* + 4.5 H2(g)", "rev-vdW-DF2": 2.43, "r²SCAN+rVV10": 2.89, "optB88-vdW": 2.33, "RPBE": 3.57, "range": "1.24 eV, 44% of their mean size (0.56 eV without RPBE)", "signs": "agree"}, "in_rev-vdW-DF2": {"bonded": "C to 1 Al (×2)", "bonds_to_the_slab_Å": {"C1–Al(s)": [2.21], "C5–Al(s)": [2.21]}, "own_bonds_Å": {"C1–C4": 1.41, "C4–C5": 1.41, "C4–C8": 1.5}, "bader_charge_e": -0.87, "bader_charges_e": {"C1": -0.45, "C4": -0.01, "C5": -0.45, "C8": 0.01}, "work_function_eV": {"clean": 3.36, "with_it": 3.19}, "largest_move_of_a_slab_atom_Å": 0.2, "wavenumbers_cm-1": "84 90 123 153 184 281 283 411 417 543 676 732 754 841 886 960 974 1020 1027 1304 1340 1342 1407 1409 1443 1478 2911 2964 2981 2993 2998 3068 3070", "poses_and_their_eV_above_it_on_the_structures_mesh": [["C to 1 Al (×2)", 0.0], ["C to 1 Al (×2)", 0.55]], "structure_Å": "C1 0.00 0.00 2.39; H2 -0.06 -1.02 2.79; H3 -0.93 0.57 2.49; C4 1.21 0.70 2.63; C5 1.39 2.08 2.39; H6 0.50 2.72 2.49; H7 2.30 2.53 2.79; C8 2.41 -0.10 3.06; H9 2.43 -0.10 4.17; H10 3.35 0.35 2.72; H11 2.36 -1.15 2.74; Al(s) -0.01 -0.28 0.20; Al(s) 1.63 2.19 0.20"}, "run_times": ["a search for a fragment's poses with the learned potential PET-MAD (95 atoms): 462 s on 16 vCPUs (AMD EPYC).", "relaxations with a learned potential, and not DFT (95 atoms): 14 s on one shared H100.", "rev-vdW-DF2 relaxation of a slab, 3 runs (84 to 95 atoms): 28 to 119 s each on 16 vCPUs (AMD EPYC).", "rev-vdW-DF2 single point on a slab, with a search for lower electronic states, 3 runs (84 to 95 atoms): 19 to 416 s each on 16 vCPUs (AMD EPYC).", "r²SCAN+rVV10 single point on a slab, with a search for lower electronic states, 2 runs (84 to 95 atoms): 89 to 154 s each on 16 vCPUs (AMD EPYC).", "optB88-vdW single point on a slab, with a search for lower electronic states, 2 runs (84 to 95 atoms): 42 to 55 s each on 16 vCPUs (AMD EPYC).", "RPBE single point on a slab, with a search for lower electronic states, 2 runs (84 to 95 atoms): 21 to 46 s each on 16 vCPUs (AMD EPYC).", "rev-vdW-DF2 force constants of an adsorbate by finite differences in the DFT code, 2 runs (95 atoms): 651 to 757 s each on 16 vCPUs (AMD EPYC)."]}